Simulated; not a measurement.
{"formula": "Sb4O4(SO4)(OH)2", "space_group": "Pca2_1", "property": "band gap", "method": {"name": "HSE06, without phonons or spin–orbit coupling, but for the values that name the coupling", "program": "dft", "known_error": "In our tests on crystals other than halides to which it gave 4 to 6 eV, HSE06 missed 14 measured band gaps by 0.4 eV on average, nearly always too narrow, and 28 edges of absorption by as much, either way."}, "notes": ["The change that spin–orbit coupling makes to the gap is from HSE06 made self-consistent with it."], "structure": {"cell": {"a": 5.803, "b": 11.307, "c": 15.024}, "sites": [["Sb", "4a", 0.021, 0.1382, 0], ["Sb", "4a", 0.0527, 0.3586, 0.484], ["Sb", "4a", 0.1034, 0.4123, 0.1587], ["Sb", "4a", 0.1543, 0.0928, 0.3188], ["O", "4a", 0.0383, 0.2916, 0.7703], ["O", "4a", 0.0719, 0.0104, 0.8844], ["O", "4a", 0.1162, 0.4904, 0.5861], ["O", "4a", 0.1542, 0.8879, 0.2201], ["O", "4a", 0.1479, 0.7516, 0.8177], ["O", "4a", 0.1848, 0.294, 0.0669], ["O", "4a", 0.2043, 0.1922, 0.428], ["O", "4a", 0.2235, 0.0369, 0.0714], ["O", "4a", 0.2266, 0.698, 0.6636], ["O", "4a", 0.2198, 0.4475, 0.9134], ["H", "4a", 0.1413, 0.3976, 0.8703], ["H", "4a", 0.1385, 0.9846, 0.111], ["S", "4a", 0.1817, 0.7623, 0.2441]], "relaxed_in": "r²SCAN", "starting_structure": "a measured one from the Crystallography Open Database"}, "values": {"band_gap_eV": 4.65, "gap_type": "direct", "valence_top_at": "Γ", "conduction_bottom_at": "Γ", "least_direct_gap_eV": 4.65, "band_gap_with_spin_orbit_eV": 4.61, "least_direct_gap_with_spin_orbit_eV": 4.61}, "ground_state": {"method": "r²SCAN", "program": "dft", "energy_above_hull_meV_per_atom": 0, "band_gap_eV": 3.92, "band_gap_with_spin_orbit_eV": 3.88, "magnetic_order": "none"}, "run_times": {"this_property": ["HSE06 single point with band energies (68 atoms, 6 k-points, bands at 6 k-points): 49 s on 32 vCPUs (AMD EPYC).", "HSE06 single point (68 atoms, 4 k-points): 30 s on 32 vCPUs (AMD EPYC).", "HSE06+SOC single point (68 atoms, 4 k-points): 2.5 min on 32 vCPUs (AMD EPYC).", "Together these used 2.0 vCPU-hours."]}}